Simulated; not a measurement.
{"formula": "CrMnRuSb", "space_group": "F-43m", "property": "Bader charges", "method": {"name": "r²SCAN, with Bader's analysis of the density", "program": "our DFT code", "known_error": "In our tests on over 100 crystals, our DFT code's and VASP's mean charges of an element differed by 0.01 e in the median, and by about 0.3 e at most, in perchlorates, where our DFT code's match a calculation with all the electrons."}, "notes": ["A Bader charge is not an oxidation state: in a salt it's usually smaller, and in an alloy it also counts how the atoms share the space.", "Our own script averages the atoms' charges, and gives any maximum of the density on a bond between two like atoms of a non-metal or metalloid to those atoms.", "Electrons between the atoms, as in an electride, count as an atom's unless the density has a maximum there.", "The values leave out spin–orbit coupling.", "The remaining notes are on the crystal's structure and ground state.", "r²SCAN puts the magnetic metals Cr, Fe and Co too low in energy beside many of their compounds, so one that has been made can seem unstable, most of all where that element is among its competing phases.", "r²SCAN can give a metal moments that are too large, or that the real one lacks, and can choose the wrong order."], "structure": {"cell": {"a": 6.257}, "sites": [["Cr", "4a", 0, 0, 0], ["Mn", "4c", 0.25, 0.25, 0.25], ["Ru", "4b", 0.5, 0.5, 0.5], ["Sb", "4d", 0.75, 0.75, 0.75]], "relaxed_in": "r²SCAN", "starting_structure": "a calculated one from the Open Quantum Materials Database"}, "values": {"mean_charges_e": {"Cr": 0.53, "Mn": 0.56, "Ru": -0.85, "Sb": -0.24}, "mean_basin_volumes_Å3": {"Cr": 12.0, "Mn": 11.8, "Ru": 18.2, "Sb": 19.3}}, "ground_state": {"method": "r²SCAN", "program": "our DFT code", "energy_above_hull_meV_per_atom": 84, "magnetic_order": "ferrimagnetic"}, "run_times": {"this_property": ["Our DFT code, r²SCAN single point with Bader charges (4 atoms, 15×15×15 k-mesh, spin-polarised): 74 s on 4 vCPUs (Intel Xeon)."]}}